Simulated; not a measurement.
{"material": "amorphous As₄₅Se₅₅", "nominal_atomic_percent": {"As": 45.0, "Se": 55.0}, "how_its_cells_were_made": "A learned potential (a NEP) cooled 6 melts of about 100 atoms (starting temperature 1200 K) at 0.7 K/ps, under 0.3 GPa, and another, PET-MAD, annealed them. VASP, in r²SCAN+rVV10 without spin, then relaxed each glass's atoms and volume at 0 K. The melts were cooled under a load, which was chosen to bring six trial glasses near their measured densities. So fast a quench leaves more disorder than a real glass has, and the composition may really crystallise or unmix.", "cell": "Number 5 of 6. One cell's values scatter about the glass's.", "atoms_in_the_cell": {"As": 44, "Se": 54}, "structure": {"method": "A learned potential's quench, last relaxed in r²SCAN+rVV10 by our DFT code.", "cubic_cell_side_angstrom": 14.201, "positions_angstrom": {"As": [[7.74, 7.72, 9.34], [5.39, 8.23, 11.98], [8.79, 3.96, 9.52], [6.05, 1.23, 9.99], [8.84, 12.78, 13.31], [14.03, 0.59, 1.94], [13.87, 6.56, 8.29], [3.75, 12.21, 9.82], [8.83, 0.5, 7.48], [7.11, 10.66, 7.32], [12.45, 6.82, 2.16], [12.14, 6.98, 4.63], [4.18, 2.21, 12.38], [12.99, 11.63, 2.99], [12.05, 9.4, 5.35], [0.65, 8.46, 6.98], [11.42, 1.4, 10.14], [1.81, 2.93, 13.06], [3.08, 14.01, 8.22], [3.35, 11.19, 2.7], [10.62, 0.04, 1.57], [4.56, 0.14, 4.59], [5.67, 11.99, 2.34], [12.57, 3.29, 3.47], [4.96, 13.5, 13.06], [6.46, 6.13, 4.08], [12.86, 5.4, 13.54], [4.29, 2.84, 7.06], [9.63, 6.88, 4.36], [10.82, 11.55, 7.42], [1.86, 1.75, 2.78], [11.39, 8.61, 0.8], [13.4, 4.61, 11.19], [7.26, 4.16, 5.37], [13.22, 12.33, 13.96], [11.61, 12.02, 10.92], [3.44, 6.24, 6.08], [2.47, 7.53, 10.01], [9.56, 1.76, 4.56], [9.63, 5.55, 2.22], [0.96, 6.26, 13.95], [4.19, 8.91, 5.03], [6.25, 4.87, 12.71], [0.44, 0.09, 10.34]], "Se": [[6.02, 4.5, 7.43], [0.67, 3.25, 4.22], [4.8, 6.56, 13.61], [1.38, 12.35, 8.92], [5.57, 3.03, 14.15], [2.16, 14.01, 4.25], [8.86, 13.74, 5.28], [4.13, 5.56, 3.8], [5.62, 11.41, 14.16], [6.33, 8.64, 6.29], [3.47, 11.18, 5.14], [5.36, 0.22, 2.32], [2.9, 12.81, 11.97], [9.1, 12.31, 1.45], [10.02, 5.48, 10.95], [1.39, 7.1, 5.14], [11.7, 7.13, 7.79], [1.62, 4.52, 11.27], [4.54, 2.54, 4.64], [9.24, 9.89, 6.58], [10.39, 0.47, 13.4], [11.93, 1.25, 4.61], [2.4, 4.3, 7.09], [7.32, 4.84, 2.22], [14.16, 10.41, 4.74], [2.73, 9.01, 8.03], [12.98, 0.34, 8.59], [2.15, 4.36, 0.73], [6.3, 13.18, 11.03], [0.11, 7.79, 10.38], [10.14, 10.89, 12.47], [12.8, 2.54, 1.19], [0.56, 7.3, 1.91], [4.41, 8.99, 2.59], [4.77, 4.07, 10.94], [3.13, 9.09, 11.69], [8.7, 7.35, 11.52], [8.18, 2.0, 10.86], [11.01, 3.28, 8.74], [9.36, 5.19, 6.1], [9.06, 1.74, 2.23], [11.8, 10.29, 9.25], [5.54, 6.86, 9.95], [10.95, 10.46, 3.44], [13.76, 11.32, 11.86], [9.18, 7.61, 1.06], [6.44, 0.41, 7.74], [12.28, 7.65, 12.91], [0.8, 14.01, 14.11], [2.19, 1.62, 9.52], [9.25, 12.76, 8.84], [13.08, 2.24, 11.77], [14.07, 10.54, 1.09], [7.25, 10.02, 9.68]]}}, "density": {"method": "The volume that VASP's r²SCAN+rVV10 gave after the learned potential's quench.", "known_error": "It was about 4% under the measured density in 32 chalcogenide glasses and films.", "g_per_cm3": 4.38}, "thermal_conductivity": {"method": "Calculated by the harmonic theory of Allen and Feldman, in r²SCAN+rVV10 without spin, by our plane-wave PAW DFT code. That relaxed the cell's atoms again at its volume, to 0.003 eV/Å, and found its force constants by perturbation theory, at 300 eV and Γ. They were interpolated to 4×4×4 wavevectors, with the long-ranged forces of the Born charges. A mode's diffusivity sums its couplings to the others by the heat flux, and we gave that sum's delta function a Gaussian's standard deviation of 0.4 meV, which is four spacings of the lower half of the modes. The modes have Bose–Einstein statistics, and the structure is frozen at every temperature. Anharmonicity, the long free paths of sound waves, any electrons' heat and a film's interfaces are left out.", "known_error": "It usually reads low, and it failed its check on changes. For about 35 chalcogenide glasses and films at room temperature, it gave a median of about 0.75 of the measured value, and 0.6 to 1.15 for eight in ten. Most bulk selenides read about 0.7, as did Ge₂Sb₂Te₅, the best-measured film, while one laboratory's films and two Te-rich glasses mostly read high. It followed the changes among bulk Ge–Ga–Se glasses, but among like tellurides it did worse than assuming none. Other temperatures are unchecked, and many such glasses soften or crystallise below 600 K.", "cautions": ["Some of these results are doubtful; see the notes after them."], "at_300_k_w_per_m_k": 0.151, "along_x_y_and_z_at_300_k_w_per_m_k": [0.165, 0.139, 0.149], "by_temperature_w_per_m_k": {"100 K": 0.134, "150 K": 0.144, "200 K": 0.148, "250 K": 0.15, "300 K": 0.151, "400 K": 0.152, "500 K": 0.153, "600 K": 0.153}, "notes_on_the_results": {"cautions": ["In this cell, some interpolated modes away from Γ are imaginary, and are left out."]}}, "dielectric_response": {"method": "Perturbation theory in r²SCAN+rVV10 by our DFT code, on one shifted k-point, with the ions' part from the harmonic modes at Γ. One soft mode can dominate that part in a cell.", "known_error": "These weren't checked against measurements, and defect levels in a quenched cell's gap can inflate them. In 99 chalcogenide cells the electronic constant was a median 6% above that of a method in VASP, and the static one 9%. In this cell, the program warned that the k-points may be too few for this response.", "electronic_dielectric_constant": 8.71, "static_dielectric_constant": 13.3, "mean_born_charges_e": {"As": 1.46, "Se": -1.19}}, "run_times": ["r²SCAN+rVV10 relaxation, perturbation theory with a field and Allen–Feldman sums in our DFT code (98 atoms): 1,100 s on 16 vCPUs (AMD EPYC)."]}